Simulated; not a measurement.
{"step": "SiH3Cl* → SiH2Cl* + H*", "covered_by": "C6H6*, 3 in the cell, or 1.8 a nm²", "abbreviations": {"C6H6": "benzene, C6H6"}, "face": "tetragonal MoSi₂(112)", "about": "Part of a network of reactions for the thermal atomic layer deposition of MoSi2 on itself. The slab was cut from the crystal at rev-vdW-DF2's lattice (a = 3.215, c = 7.867 Å), and is 8.3 Å thick, with its lowest 57% of atoms held and Si outermost. In rev-vdW-DF2 it had the lowest surface energy of 19 endings of 9 low-index faces that aren't polar, each in its smallest cell, at chemical potentials midway between those of the film's equilibria with its two neighbouring solids. In rev-vdW-DF2's tests of this slab with Cl, CO and an adatom, a finer k-mesh than the energies' moved an energy of adsorption by up to 0.02 eV (1.8%), a wider cell (where the site was the same) by 0.03 eV (2.3%), and more held layers by 0.09 eV (7.4%), where the percentages are of those energies' mean size. Its outer atoms shift off their symmetric places, in patterns that lie within 0.02 eV a cell of one another. The film is taken to be this form of the crystal, though it may grow in another, or be amorphous.", "method": "Plane-wave PAW DFT in our DFT code. rev-vdW-DF2 made the structures and vibrations, from starts that learned potentials proposed, and r²SCAN+rVV10, optB88-vdW and RPBE are single points on those structures. optB88-vdW is close kin to rev-vdW-DF2, so their agreement shows little. RPBE has no dispersion, so it binds large fragments too weakly, to the slab and to each other. A star marks what is adsorbed. Energies are electronic, with no zero-point energy unless they say so. PET-MAD ran with D3 dispersion. The slab is Mo32Si80, with its lowest 64 atoms held, in a cell of 1.65 nm² by 25 Å, with a dipole correction. Its k-mesh is 2×2 shifted for structures and 2×2 shifted for energies, which are extrapolated from a Gaussian smearing of 0.2 eV. Each energy had a search for lower electronic states. rev-vdW-DF2's also tested for a magnet, and the other methods have spin only where it found one. In a bond or a structure the slab's atoms are marked (s) and the layer's (l), and z is from the slab's highest atom under the layer alone. Atoms count as bonded within 1.22 times the sum of their covalent radii plus 0.1 Å, and hollows of different stacking aren't told apart. Wavenumbers are with the slab held still, so by the reduced mass the stretch of a bond to one of its atoms is too low, by up to about half where that atom is much the lighter. The layer is held still too, so the stretch of a heavy atom's bond to one of its light atoms can be several times too low. The layer's copies are spectators, and whatever the equation names is added to them. Every structure has that same count, which stay whole on the slab but are arranged anew, and its energy is taken against the layer alone, as its own search arranged it, which needn't be the lowest way. What is added can squeeze the spectators into the rest of a small cell, which can cost more than on a wide face at this coverage. Only a metal atom that is added, bare or in a complex, may bond to spectators, and not if one of its ligands is their like. Any other bond to one counts as another species, and so as another step. Whether such a layer would form, or last at a process's temperature, isn't tested here. Each reactant and product is at its lowest found, in a cell of its own with the whole layer. But SiH3Cl* was sought by landing the free molecule, so a lower form may lie behind a barrier. A path may pass through such a form, and the values still count from the given one.", "the_layer_alone_in_rev-vdW-DF2": {"copies_by_their_bonds": {"C to 1 Si (×2)": 3}}, "search": "The learned potential PET-MAD began 18 scans and 40 guesses with the bonds half made, tried tops in 96 further arrangements of the spectators, and refined the lowest. DFT tried 2 of its lowest paths, and a lower one may exist. Moves between sites, of the spectators too, are taken to be faster than the step.", "known_errors": ["Against 15 barriers of small molecules on Ru, Rh, Ir and NiAl, derived from measurements (three are those of functionals that match molecular beams, one of them RPBE), the mean absolute error was 0.41 eV (46% of the mean size) in rev-vdW-DF2, 0.50 (55%) in r²SCAN+rVV10, 0.35 (39%) in optB88-vdW and 0.16 (18%) in RPBE. On average rev-vdW-DF2 put the 7 from the gas 0.56 eV (77%) too low, the 5 splittings on the surface 0.29 eV (31%) too low and the 3 recombinations 0.28 eV (22%) too high. In rev-vdW-DF2, 29 differences between them of over 0.2 eV (0.87 on average) were 58% off, and 86% had the right sign. So rev-vdW-DF2 missed our pass mark (0.2 eV and 25%, with differences under 50% off and 85% right in sign). RPBE met it. Trends between faces are barely tested. No measured case had a halogen, a precursor or a large ligand, or was on Mo or a silicide.", "That check is of clean faces. Among spectators only two values were checked, water's binding among O on Ru and CO's barrier to burning among O on Rh (with 0.44 of a layer, against the measured 0.5), and the mean absolute error was 0.18 eV (20% of the mean size) in rev-vdW-DF2, 0.33 (37%) in r²SCAN+rVV10, 0.18 (21%) in optB88-vdW and 0.27 (30%) in RPBE. These are too few for a pass.", "A lower arrangement may exist. A fragment that is no step's reactant has seldom had such a start.", "Of 161 random states and tops on covered faces, a search twice as long from another seed found one lower by over 0.1 eV for 29 (18%), by 1.12 eV at most, and only a higher one for 25. It found one for 1 of the 2 that had none.", "In 14 random cases with no spin in the narrower cells, VASP's r²SCAN+rVV10 gave the saddles' heights over their two ends within 0.008 eV of this program's on average (1.0% of their mean size), and 0.04 eV at worst."], "outcome": "The top is a saddle that was converged on DFT's forces, with a negative curvature along its mode. DFT relaxations from its two sides gave the structures before and after it. Those could stop at 0.05 eV/Å, so either may be a shelf and no true minimum. It's the highest point of a path of several stages, not all of which DFT followed. The reactants are still whole on both sides of this saddle, so it only changes how they're bound. ", "top_above_the_reactants_eV": {"covered": {"rev-vdW-DF2": 0.35, "r²SCAN+rVV10": 0.4, "optB88-vdW": 0.43, "RPBE": 0.49, "range": "0.14 eV, 34% of their mean size (0.08 eV without RPBE)"}, "clean": {"rev-vdW-DF2": 0.33, "r²SCAN+rVV10": 0.36, "optB88-vdW": 0.41, "RPBE": 0.34}}, "top_above_the_free_molecule_eV": {"covered": {"rev-vdW-DF2": -0.08, "r²SCAN+rVV10": -0.02, "optB88-vdW": -0.1, "RPBE": 0.69, "range": "0.79 eV, 355% of their mean size (0.08 eV without RPBE)", "signs": "differ, but only by RPBE's"}, "clean": {"rev-vdW-DF2": -0.01, "r²SCAN+rVV10": 0.01, "optB88-vdW": 0.01, "RPBE": 0.48}}, "top_above_the_products_eV": {"covered": {"rev-vdW-DF2": 1.06, "r²SCAN+rVV10": 1.17, "optB88-vdW": 1.13, "RPBE": 1.15, "range": "0.11 eV, 10% of their mean size (0.11 eV without RPBE)"}, "clean": {"rev-vdW-DF2": 1.41, "r²SCAN+rVV10": 1.6, "optB88-vdW": 1.49, "RPBE": 1.44}}, "reaction_energy_eV": {"covered": {"rev-vdW-DF2": -0.71, "r²SCAN+rVV10": -0.77, "optB88-vdW": -0.7, "RPBE": -0.66, "range": "0.11 eV, 15% of their mean size (0.07 eV without RPBE)", "signs": "agree"}, "clean": {"rev-vdW-DF2": -1.08, "r²SCAN+rVV10": -1.24, "optB88-vdW": -1.08, "RPBE": -1.09}}, "rise_of_the_top_from_the_clean_face_eV": {"rev-vdW-DF2": -0.07, "r²SCAN+rVV10": -0.03, "optB88-vdW": -0.11, "RPBE": 0.21, "range": "0.32 eV, 305% of their mean size (0.08 eV without RPBE)", "signs": "differ, but only by RPBE's"}, "rates": {"about": "By transition-state theory, at kT/h over the highest in free energy of the top and the two sides, with no tunnelling, diffusion or count of equivalent paths. Where two fragments meet, a constant is per site, and is to be multiplied by both coverages. The adsorbate's atoms vibrate harmonically on a rigid slab, with imaginary modes and those under 50 cm⁻¹ raised to that, which understates the entropy of what is loosely bound. They leave out the layer's own vibrations and the entropy of its arrangements.", "°C": [200, 300, 400], "forward": {"rev-vdW-DF2_zero_point_change_to_the_top_eV": -0.09, "rev-vdW-DF2_prefactor_over_the_top_at_300_°C_per_s": "2.4e+11", "log10_rate_constant_per_s": {"rev-vdW-DF2": [8.6, 9.1, 9.5], "r²SCAN+rVV10": [8.1, 8.7, 9.1], "optB88-vdW": [7.8, 8.4, 8.9], "RPBE": [7.2, 7.9, 8.4], "range": [1.4, 1.2, 1.1], "range_without_RPBE": [0.8, 0.7, 0.6]}}, "backward": {"rev-vdW-DF2_zero_point_change_to_the_top_eV": -0.07, "rev-vdW-DF2_prefactor_over_the_top_at_300_°C_per_s": "5.5e+12", "log10_rate_constant_per_s": {"rev-vdW-DF2": [2.2, 4.0, 5.4], "r²SCAN+rVV10": [1.0, 3.1, 4.5], "optB88-vdW": [1.5, 3.4, 4.8], "RPBE": [1.3, 3.3, 4.7], "range": [1.2, 0.9, 0.9], "range_without_RPBE": [1.2, 0.9, 0.9]}}, "from_the_gas": {"about": "Of an ideal gas that is trapped at every collision, and then either leaves or takes this step, on 15 sites a nm². It assumes a free way to where the path begins, which may be a ready hole in the layer, so the real chance may be orders of magnitude lower.", "collisions_per_site_and_s_at_10_Pa": [9900.0, 9000.0, 8300.0], "log10_chance_per_collision_if_the_way_in_is_free": {"rev-vdW-DF2": [-2.1, -2.2, -2.3], "r²SCAN+rVV10": [-2.8, -2.8, -2.8], "optB88-vdW": [-1.9, -2.0, -2.1], "RPBE": [-10.3, -9.0, -8.0], "range": [8.4, 7.0, 5.9], "range_without_RPBE": [0.9, 0.8, 0.7]}}}, "in_rev-vdW-DF2": {"apart": {"SiH3Cl*": "it lies clear of the slab", "H*": "H to 1 Si", "SiH2Cl*": "Si to 1 Si"}, "along_the_path": {"before": {"eV_against_the_top_on_the_structures_mesh": -0.34, "parting_Si1–H3_Å": 1.49, "bonded": "it lies clear of the slab"}, "top": {"eV_against_the_top_on_the_structures_mesh": 0.0, "parting_Si1–H3_Å": 1.58, "bonded": "Si to 1 Si"}, "after": {"eV_against_the_top_on_the_structures_mesh": -0.36, "parting_Si1–H3_Å": 1.78, "bonded": "Si to 1 Si; H to 1 Si (×2)"}}, "at_the_top": {"bonds_to_the_slab_Å": {"Si1–Si(s)": [2.84]}, "own_bonds_Å": {"Si1–H2": 1.51, "Si1–H3": 1.58, "Si1–H4": 1.58, "Si1–Cl5": 2.1}, "bader_charge_e": -0.27, "bader_charges_e": {"Si1": 2.29, "H2": -0.63, "H3": -0.59, "H4": -0.59, "Cl5": -0.75}, "work_function_eV": {"the_layer_alone": 4.27, "with_it": 4.46}, "wavenumbers_cm-1": "170i 42 59 91 106 404 474 544 629 760 872 987 1333 1480 2064", "to_the_nearest_spectators_Å": ["Cl5–H(l) 3.07", "Cl5–H(l) 3.07", "Cl5–H(l) 4.75"], "structure_Å": "Si1 0.00 0.00 2.07; H2 -0.55 -0.58 3.35; H3 0.80 -1.26 1.53; H4 -1.26 0.79 1.55; Cl5 1.41 1.41 2.72; Si(s) 0.64 0.65 -0.61; H(l) 1.50 4.48 2.51; H(l) 4.46 1.51 2.51; H(l) 5.49 3.81 2.37"}}, "notes": ["Some of the clean face's values are from a cell of another width.", "In RPBE the reactant lies above the free molecule at this structure, so barriers and rates from that state mean little there."], "doubts": ["Some of these results are doubtful; see the notes after them."], "notes_on_the_results": {"doubts": ["In rev-vdW-DF2 2 of 4 starts of H* didn't stay as they were. The lowest of those bonded to a spectator, or changed or pushed off one, 0.05 eV below the given state, which may be short-lived.", "In rev-vdW-DF2 1 of 5 starts of SiH2Cl* on the clean face didn't stay as they were. The lowest of those became SiHCl* + H*, 0.42 eV below the given state, which may be short-lived."]}, "run_times": ["a search for a fragment's layers with the learned potential PET-MAD (172 atoms): 1,796 s on 16 vCPUs (AMD EPYC).", "anneals by molecular dynamics, and relaxations with a learned potential, and not DFT (148 atoms): 67 s on one shared H100.", "relaxations with a learned potential, and not DFT (148 atoms): 3 s on one shared H100.", "rev-vdW-DF2 relaxation of a slab in our DFT code, 4 runs (148 atoms): 180 to 809 s each on 16 vCPUs (AMD EPYC).", "rev-vdW-DF2 single point on a slab in our DFT code, with a search for lower electronic states, 3 runs (148 to 153 atoms): 31 to 280 s each on 16 vCPUs (AMD EPYC).", "a search for a fragment's poses with the learned potential PET-MAD (117 atoms): 269 s on 16 vCPUs (Intel Xeon).", "a search for a step's saddles with the learned potential PET-MAD, 2 runs (117 to 153 atoms): 2,237 to 4,849 s each on 16 vCPUs (AMD EPYC, Intel Xeon).", "a search for a fragment's poses among spectators with the learned potential PET-MAD (153 atoms): 857 s on 16 vCPUs (AMD EPYC).", "rev-vdW-DF2 search for a saddle and its ends in our DFT code, with the learned potential PET-MAD choosing the steps (153 atoms): 2,498 s on 16 vCPUs (AMD EPYC).", "r²SCAN+rVV10 single point on a slab in our DFT code, with a search for lower electronic states, 2 runs (148 to 153 atoms): 85 to 110 s each on 16 vCPUs (AMD EPYC).", "optB88-vdW single point on a slab in our DFT code, with a search for lower electronic states, 2 runs (148 to 153 atoms): 46 to 62 s each on 16 vCPUs (AMD EPYC, Intel Xeon).", "RPBE single point on a slab in our DFT code, with a search for lower electronic states, 2 runs (148 to 153 atoms): 42 to 46 s each on 16 vCPUs (AMD EPYC, Intel Xeon).", "rev-vdW-DF2 force constants of an adsorbate by finite differences in our DFT code (153 atoms): 1,094 s on 16 vCPUs (Intel Xeon)."]}